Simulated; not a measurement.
{"material": "amorphous Hf₆₈Ti₁₇Si₁₅ oxide", "family": "amorphous high-κ oxides", "design": {"base": "Hf", "second": "Ti", "second_percent": 17, "third": "Si", "third_percent": 15, "fourth": null, "fourth_percent": 0, "nitrogen": 0}, "nominal_atomic_percent": {"Hf": 22.67, "O": 66.67, "Si": 5.0, "Ti": 5.67}, "method": "One cell of this glass, which learned potentials quenched from the melt and DFT then relaxed. One cell's values scatter about the glass's. Springs kept the hot anions from pairing. So fast a quench leaves more disorder than a real glass has, and the composition may really crystallise or unmix. VASP then calculated the cells in r²SCAN+rVV10 at one k-point, without spin. A cell counts as relaxed if no force is over 0.15 eV/Å. A learned potential proposes how the ions follow a strain or a field, and directions in which it slides are pinned. That can leave one cell's modulus a fifth too high. The moduli are Voigt's averages, an upper bound. Neighbours are counted within 1.32 times the cation's usual distance to its three nearest anions, and their means are over the cations. The mean bond length averages each kind of bond's median. The formation energy is from the elements' crystals and molecules, whose runs had their own cutoff and k-meshes, with no correction. The electrons' responses are plain r²SCAN's. The spectrum is of independent electrons on a finer mesh, with the empty bands raised by HSE06's shift. Tauc's line is fitted where α is 30,000 to 200,000 per cm, and no gap is given where it ends well below the cells' lowest transitions. The index is at 633 nm, from ε∞ in a finite field, with that spectrum's dispersion.", "check_against_measurements": {"summary": "Against measurements on dense films and bulk glasses of oxides and oxynitrides, this method's mean error, and its root-mean-square error in a change, were: density 1% low and 5% (45 cases); Young's modulus 18% low and 21% (29 cases); index 1% high and 3% (34 cases); dielectric constant κ 3% low and 37% (76 cases); Tauc gap 13% low and 23% (31 cases, and 1 with no value). Over amorphous materials of all sorts, they were 1% high and 2% for 50 bond lengths, and 1% high and 13% for 53 coordination numbers. No formation energy or thermal conductivity was compared.", "properties": {"density": {"bar": "met", "least_change_taken_as_resolved": "12%"}, "Young's modulus": {"bar": "missed, with an error in a change of 21% (23% among films), against a bar of 11% and 64% for predicting no change", "least_change_taken_as_resolved": "26%"}, "refractive index": {"bar": "missed, with an error in a change of 4.1% among films, against a bar of 3.5% and 19% for predicting no change", "least_change_taken_as_resolved": "7%"}, "dielectric constant κ": {"bar": "missed, with an error in a change of 37% (45% among films), against a bar of 15% and 90% for predicting no change", "least_change_taken_as_resolved": "57%"}, "Tauc gap": {"bar": "missed, with an error in a change of 23%, against a bar of 9% and 39% for predicting no change", "least_change_taken_as_resolved": "26%"}, "mean bond length": {"bar": "missed, with an error in a change of 2.7% among films, against a bar of 2% and 22% for predicting no change", "least_change_taken_as_resolved": "4%"}, "mean coordination number": {"bar": "missed, with an error in a change of 13% (15% among films), against a bar of 10% and 69% for predicting no change", "least_change_taken_as_resolved": "17%"}}}, "atoms_in_the_cell": {"Hf": 23, "O": 66, "Si": 5, "Ti": 5}, "density_g_per_cm3": 7.479, "youngs_modulus_gpa": 130.38, "mean_coordination": 5.788, "mean_bond_length_angstrom": 2.022, "formation_energy_ev_per_atom": -3.532, "bulk_modulus_gpa": 121.615, "shear_modulus_gpa": 49.337, "failures": [], "structure_from_the_learned_potential": {"cubic_cell_side_angstrom": 10.754, "positions_angstrom": {"Hf": [[2.146, 8.183, 6.193], [2.778, 3.342, 3.193], [1.747, 6.474, 1.5], [9.563, 8.82, 2.419], [4.298, 1.601, 7.987], [4.718, 7.252, 0.548], [8.699, 8.043, 5.987], [5.937, 10.001, 10.149], [0.33, 1.072, 2.145], [0.349, 3.384, 10.665], [7.57, 2.142, 0.463], [8.323, 0.759, 5.041], [9.774, 4.817, 7.983], [1.322, 2.784, 6.899], [0.811, 5.52, 4.846], [6.081, 6.332, 8.363], [5.793, 4.255, 2.629], [8.924, 3.513, 3.206], [6.432, 9.905, 2.773], [4.208, 7.3, 4.109], [5.743, 9.347, 6.983], [2.525, 6.003, 8.942], [3.963, 4.754, 6.213]], "O": [[5.551, 8.015, 9.515], [4.124, 6.309, 7.695], [9.493, 2.659, 1.138], [8.105, 2.931, 5.025], [2.784, 7.233, 10.601], [6.858, 7.581, 7.062], [9.989, 10.392, 1.047], [6.074, 7.971, 3.587], [4.153, 2.772, 9.658], [7.805, 8.337, 1.638], [8.788, 7.553, 3.935], [2.088, 10.733, 1.843], [0.217, 3.182, 8.631], [6.501, 0.871, 4.121], [3.99, 3.984, 1.421], [0.429, 7.695, 2.199], [5.222, 9.136, 1.092], [0.232, 9.735, 9.395], [2.224, 3.77, 5.137], [2.568, 8.541, 4.071], [7.277, 9.609, 5.723], [2.437, 1.429, 7.785], [7.651, 6.132, 9.611], [5.939, 6.103, 1.699], [6.797, 0.374, 1.008], [9.057, 0.902, 9.669], [9.547, 8.06, 7.796], [8.114, 3.737, 7.655], [9.731, 9.923, 5.686], [8.706, 5.866, 6.355], [7.34, 9.877, 8.641], [2.752, 6.321, 5.439], [4.316, 8.394, 5.979], [1.6, 4.94, 0.041], [0.07, 4.367, 6.342], [8.39, 10.199, 3.349], [1.305, 2.806, 1.93], [2.794, 1.355, 4.156], [4.517, 2.745, 6.264], [3.543, 7.147, 2.197], [0.494, 6.044, 8.612], [1.952, 5.223, 3.04], [4.742, 2.783, 3.544], [0.347, 7.345, 5.599], [6.235, 3.648, 0.288], [7.345, 5.088, 3.78], [1.698, 10.094, 6.069], [4.655, 10.443, 8.748], [0.145, 1.459, 5.902], [6.676, 1.456, 9.341], [10.211, 4.881, 3.602], [0.672, 1.332, 10.668], [8.157, 1.088, 7.039], [9.701, 1.687, 3.549], [0.566, 10.472, 3.772], [2.608, 4.304, 7.71], [4.66, 5.273, 4.177], [5.031, 0.379, 6.34], [1.915, 7.895, 8.163], [9.914, 7.282, 10.526], [9.55, 4.636, 10.154], [5.977, 4.963, 6.741], [8.548, 5.765, 1.508], [7.2, 2.819, 2.34], [4.606, 5.406, 10.011], [4.531, 10.362, 3.552]], "Si": [[8.859, 6.043, 10.699], [10.414, 0.141, 10.271], [0.377, 10.697, 5.422], [7.874, 0.674, 8.515], [4.664, 3.887, 10.664]], "Ti": [[0.059, 7.927, 8.954], [7.616, 4.4, 6.085], [2.622, 10.313, 3.448], [7.474, 6.764, 2.79], [4.747, 1.264, 4.698]]}}, "structure_relaxed_by_dft": {"cubic_cell_side_angstrom": 10.715, "positions_angstrom": {"Hf": [[2.177, 8.2, 6.225], [2.749, 3.296, 3.213], [1.783, 6.437, 1.517], [9.451, 8.643, 2.149], [4.29, 1.591, 7.933], [4.726, 7.258, 0.574], [8.77, 7.979, 5.897], [5.881, 9.972, 10.081], [0.303, 1.003, 2.111], [0.335, 3.403, 10.609], [7.539, 2.14, 0.411], [8.329, 0.702, 4.953], [9.708, 5.123, 7.943], [1.253, 2.866, 6.941], [0.828, 5.575, 4.806], [6.066, 6.316, 8.324], [5.76, 4.191, 2.6], [8.886, 3.48, 3.161], [6.434, 9.846, 2.71], [4.179, 7.278, 4.129], [5.805, 9.315, 6.92], [2.588, 5.983, 8.961], [3.963, 4.732, 6.201]], "O": [[5.555, 7.997, 9.492], [4.128, 6.353, 7.653], [9.448, 2.661, 1.116], [8.077, 2.875, 4.986], [2.796, 7.247, 10.593], [6.883, 7.538, 7.021], [9.951, 10.296, 0.928], [6.043, 7.931, 3.612], [4.11, 2.749, 9.612], [7.596, 8.243, 1.569], [8.749, 7.507, 3.877], [2.051, 10.607, 1.785], [0.172, 3.289, 8.617], [6.525, 0.817, 4.035], [3.96, 3.92, 1.426], [0.424, 7.588, 2.273], [5.133, 9.162, 1.078], [0.021, 9.742, 9.135], [2.194, 3.767, 5.149], [2.529, 8.531, 4.105], [7.328, 9.529, 5.63], [2.415, 1.487, 7.726], [7.601, 6.139, 9.624], [5.886, 6.047, 1.705], [6.803, 0.36, 0.951], [8.968, 0.989, 9.605], [9.506, 7.498, 7.824], [8.219, 3.781, 7.7], [9.754, 9.88, 5.71], [8.609, 5.792, 6.174], [7.33, 9.855, 8.582], [2.735, 6.328, 5.445], [4.314, 8.398, 5.964], [1.675, 4.874, 0.125], [0.154, 4.593, 6.424], [8.445, 10.063, 3.218], [1.285, 2.726, 1.969], [2.842, 1.321, 4.153], [4.529, 2.735, 6.224], [3.548, 7.146, 2.223], [0.564, 6.03, 8.875], [1.992, 5.197, 3.053], [4.728, 2.764, 3.548], [0.314, 7.393, 5.605], [6.198, 3.647, 0.261], [7.301, 5.012, 3.748], [1.704, 10.094, 6.175], [4.622, 10.377, 8.646], [0.115, 1.516, 5.922], [6.581, 1.472, 9.24], [10.207, 4.794, 3.624], [0.649, 1.33, 10.575], [8.084, 1.096, 6.945], [9.633, 1.635, 3.497], [0.667, 10.56, 3.831], [2.628, 4.319, 7.717], [4.656, 5.258, 4.209], [5.101, 0.396, 6.294], [1.866, 7.866, 8.172], [9.771, 7.412, 10.637], [9.529, 4.726, 10.17], [5.962, 4.871, 6.816], [8.519, 5.767, 1.586], [7.165, 2.776, 2.29], [4.556, 5.392, 9.982], [4.536, 10.295, 3.518]], "Si": [[8.784, 6.07, 0.023], [10.331, 0.176, 10.136], [0.424, 0.002, 5.469], [7.807, 0.715, 8.429], [4.618, 3.862, 10.623]], "Ti": [[0.058, 7.869, 8.981], [7.593, 4.275, 6.115], [2.63, 10.258, 3.394], [7.37, 6.699, 2.867], [4.762, 1.234, 4.658]]}}, "run_times": ["melt and quench on the learned potential PET-MAD-S 1.6 (with VASP's single points, to correct its pressure), 6 runs (99 to 102 atoms): 4,609 to 5,440 s each on 4 vCPUs (AMD EPYC, Intel Xeon).", "r²SCAN+rVV10 relaxation in VASP, 6 runs (99 to 102 atoms): 192 to 1,218 s each on 16 vCPUs (AMD EPYC, Intel Xeon).", "r²SCAN response to a field in VASP, 4 runs (99 to 102 atoms): 897 to 1,732 s each on 16 vCPUs (AMD EPYC, Intel Xeon).", "r²SCAN+rVV10 force constants in VASP, 4 runs (99 to 102 atoms): 402 to 1,192 s each on 16 vCPUs (AMD EPYC, Intel Xeon).", "r²SCAN+rVV10 elastic constants in VASP, 6 runs (99 to 102 atoms): 1,011 to 2,138 s each on 16 vCPUs (AMD EPYC, Intel Xeon).", "HSE06 levels in VASP, 4 runs (99 to 102 atoms): 97 to 236 s each on 16 vCPUs (AMD EPYC, Intel Xeon).", "r²SCAN optical spectrum in VASP, 4 runs (99 to 102 atoms): 357 to 959 s each on 16 vCPUs (AMD EPYC, Intel Xeon)."]}